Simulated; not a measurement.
{"formula": "VZn", "space_group": "P2_1/m", "property": "magnetic ground state among collinear orders", "method": {"name": "r²SCAN", "program": "dft", "known_error": "On metals of V to Ni other than oxides and halides in our tests, it told rightly whether a magnet has a net moment or is an antiferromagnet in 82 of 96, made strong magnets' net moments 14% too large on average, and gave moments to 13 of 22 that have no magnetic order. Its competing phases and elements may have used any of our builds. Put on one zero, their energies agreed within 0.13 meV per atom in nine of ten, but about one magnetic run in fifty ended in another state."}, "notes": ["The moments are spins alone, and a site's is that within a sphere whose radius is about 0.4 of its atom's shortest bond.", "A label such as V1 counts that element's sites, in the structure's order.", "Plain r²SCAN's moments in the antiferromagnetic metals that we tested were about right where the measured ones are large, but 1 to 2 μB too high where those are about 2 μB or less. Plain r²SCAN also gives moments, small or large, to many metals that have no magnetic order."], "caution": "Some of these results are doubtful; see the notes after them.", "structure": {"cell": {"a": 5.294, "b": 4.278, "c": 7.655, "beta": 107.08}, "sites": [["V", "2e", 0.0366, 0.25, 0.4177], ["V", "2e", 0.5425, 0.25, 0.4383], ["V", "2e", 0.8789, 0.25, 0.7425], ["Zn", "2e", 0.231, 0.25, 0.0946], ["Zn", "2e", 0.3776, 0.25, 0.7489], ["Zn", "2e", 0.7336, 0.25, 0.0811]], "relaxed_in": "r²SCAN", "starting_structure": "a calculated one from the Open Quantum Materials Database"}, "values": {"magnetic_order": "antiferromagnetic", "kind_of_order_is_decided_in_this_method": true, "net_moment_μB_per_formula_unit": 0.0, "site_moments_μB": {"V1": [0.45, -0.45], "V2": [0.67, -0.67], "V3": [1.46, -1.46]}, "list_of_orders": [{"order": "the ground state's order (spins opposed in all of the V2–V2 pairs at 2.43 Å, all of the V2–V3 pairs at 2.48 Å, all of the V1–V3 pairs at 2.57 Å, all of the V3–V3 pairs at 4.36 Å and none of the V1–V3 pairs at 5.03 Å)", "energy_meV_per_magnetic_atom": -1.9}, {"order": "parallel spins on V3 with V1 and V2 opposed (0.3 to 1.4 μB on V)", "energy_meV_per_magnetic_atom": 0}, {"order": "spins opposed in all of the V1–V3 pairs at 2.57 Å, all of the V3–V3 pairs at 4.36 Å and none of the V1–V3 pairs at 5.03 Å (0.3 to 1.5 μB on only 2/3 of the V)", "energy_meV_per_magnetic_atom": 0.0}]}, "ground_state": {"method": "r²SCAN", "program": "dft", "energy_above_hull_meV_per_atom": 71}, "notes_on_the_results": {"notes": ["By their coarse meshes of k-points, the list's energies can be several meV off.", "Another structure of this formula, one from Alexandria in space group Cmme, lies 49 meV per atom below the crystal.", "Spins are opposed in all of the V2–V2 pairs at 2.43 Å and in all of the V2–V3 pairs at 2.48 Å.", "This is the lowest state found from 35 collinear starts. The list's distances and energies, per magnetic atom, are from rougher runs with fewer k-points, on the structure relaxed from parallel spins. With the two compared states relaxed and with the full k-points, this state lies 5.2 meV per magnetic atom below the state whose large V spins are parallel. The list leaves out further states, from +8.3 up. The atoms that count as magnetic here are 2/3 of the V."]}}